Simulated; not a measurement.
{"formula": "CsAmCl6", "space_group": "R-3m", "property": "magnetic ground state among collinear orders", "method": {"name": "r²SCAN+rVV10", "program": "dft", "known_error": "On compounds of Ce, Yb and the actinides in our tests, it told rightly whether a magnet has a net moment or is an antiferromagnet in 29 of 41, and gave moments to 30 of 43 that have no magnetic order."}, "notes": ["The moments are spins alone, and a site's is that within a sphere whose radius is about 0.4 of its atom's shortest bond.", "The values with spin–orbit coupling rest on a further run, with no atom moved and the spins started along c. All the others leave it out.", "Rough estimates, from structures that learned potentials relaxed, put some other structures of this formula higher, and DFT didn't calculate them.", "Nearly all the compounds of Am from which the hull is built are copies of like elements' compounds, so a missing competing phase is likelier than usual.", "A partly filled 5f shell has several states in r²SCAN, and a calculation can end in one that is up to 0.1 eV per atom above the lowest, with another gap and another ranking of the magnetic orders. In our tests against measurement, r²SCAN bound trivalent americium too weakly, by about 0.8 eV for each Am atom, and tetravalent by 0.4. So it can make americium divalent where it really isn't.", "The moments on americium are the spins alone, without the orbital moment, which opposes the spin and is usually as large or larger. The real moments on americium, and their order, may be quite different, or they may vanish.", "r²SCAN puts the filled 5f levels of americium too high and the empty ones too low, so the real gap may be much wider than r²SCAN's, as it was by 1.5 to 2 eV in our tests of three dioxides."], "caution": "Some of these results are doubtful; see the notes after them.", "values": {"magnetic_order": "antiferromagnetic", "kind_of_order_is_decided_in_this_method": true, "net_moment_μB_per_formula_unit": 0.0, "site_moments_μB": {"Am": [4.72, -4.72], "Cl": [0.14, -0.14]}, "with_spin_orbit": {"sizes_of_spin_moments_μB": {"Am": 4.45}}, "without_it_on_the_same_k_points": {"sizes_of_spin_moments_μB": {"Am": 4.72}}, "list_of_orders": [{"order": "the ground state's order (spins opposed in 2/3 of the Am–Am pairs at 6.41 Å)", "energy_meV_per_magnetic_atom": -9.2}, {"order": "spins opposed in 1/3 of the Am–Am pairs at 6.41 Å", "energy_meV_per_magnetic_atom": -8.3}, {"order": "spins opposed in all of the Am–Am pairs at 6.41 Å", "energy_meV_per_magnetic_atom": -2.3}, {"order": "parallel spins", "energy_meV_per_magnetic_atom": 0}]}, "structure": {"cell": {"a": 9.807, "c": 9.006}, "sites": [["Cs", "3a", 0, 0, 0], ["Am", "3b", 0, 0, 0.5], ["Cl", "18h", 0.1199, 0.8801, 0.6642]], "relaxed_in": "r²SCAN+rVV10", "starting_structure": "a guess, made by putting other elements into another crystal's structure, with its cell estimated from like compounds, by learned potentials and a fit to DFT's volumes"}, "ground_state": {"method": "r²SCAN+rVV10", "program": "dft", "energy_above_hull_meV_per_atom": 88}, "notes_on_the_results": {"notes": ["By their coarse meshes of k-points, the list's energies can be several meV off.", "Spins are opposed in 2/3 of the Am–Am pairs at 6.41 Å and in 2/3 at 8.25 Å. The spins form alternating (110) layers, 4.9 Å apart. With its spins parallel, the net moment is 4.00 μB per formula unit, which counts the spin outside the spheres too.", "This is the lowest state found from four collinear starts. The list's distances and energies, per Am, are from rougher runs with fewer k-points, on the structure relaxed from parallel spins. With the full k-points, and relaxed only where that promised a gain, this state lies 9.2 meV per Am below parallel spins. Relaxing this order promised next to no gain, so its structure is the one to which the parallel start relaxed."]}}